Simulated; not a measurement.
{"formula": "Zn3P2S8", "space_group": "P-4n2", "property": "relaxed structure and ground state", "method": {"name": "revPBE", "program": "dft", "in_general": "The crystal is relaxed with density functional theory in a plane-wave PAW code, using revPBE, a GGA functional, with spin. DFT starts from a learned potential's guess (PET-MAD or PET-OMat) where that lies near the starting structure, and from the starting structure too where the guess goes far. A few collinear magnetic orders are tried wherever a moment survives, and the relaxation keeps the starting symmetry unless such an order lowers it. All this is at 0 K, for perfectly ordered crystals, without zero-point energy, spin–orbit coupling, a Hubbard U or long-range dispersion forces."}, "values": {"volume_Å3_per_atom": 23.15, "density_g_per_cm3": 2.84, "formation_energy_eV_per_atom": -0.422, "band_gap_eV": 2.33, "least_direct_gap_eV": 2.33, "magnetic_order": "none"}, "structure": {"cell": {"a": 8.06, "c": 9.263}, "sites": [["Zn", "2a", 0, 0, 0], ["Zn", "4h", 0, 0.5, 0.0164], ["P", "4f", 0.241, 0.259, 0.25], ["S", "8i", 0.0291, 0.7498, 0.8622], ["S", "8i", 0.0347, 0.24, 0.3754]], "relaxed_in": "revPBE", "starting_structure": "a measured one from the Crystallography Open Database", "before_relaxation": {"space_group": "P-4n2", "cell": {"a": 7.823, "c": 9.053}, "sites": [["Zn", "2a", 0, 0, 0], ["Zn", "4h", 0, 0.5, 0.0191], ["P", "4f", 0.2446, 0.2554, 0.25], ["S", "8i", 0.0216, 0.747, 0.8615], ["S", "8i", 0.0325, 0.234, 0.374]]}}, "measured": ["Measured at an unlisted temperature: a = 7.823 Å and c = 9.053 Å (Jörgens et al., Zeitschrift für anorganische und allgemeine Chemie 628, 1765, 2002; COD 1531661). The relaxed volume is 8.6% larger. In the measured cell, the relaxed fractional coordinates put every atom within 0.07 Å of its measured place."], "notes_on_the_results": {"notes": ["Relaxed Zn₃P₂S₈: space group P-4n2, 26 atoms in the primitive cell, 23.15 Å³ per atom, 2.84 g/cm³", "Neighbours: Zn1 has 4 S at 2.40 Å [ZnS₄ tetrahedron, angles 106 to 116°]. Zn2 has 4 S (2 at 2.34 and 2 at 2.48 Å) [ZnS₄ tetrahedron, angles 104 to 129°]. P has 4 S (2 at 2.03 and 2 at 2.13 Å). S1 has 1 P at 2.13 Å and 2 Zn at 2.40 and 2.48 Å. S2 has 1 P at 2.03 Å and 1 Zn at 2.34 Å (P–S–Zn 106°).", "Formation energy: −0.422 eV per atom, from hcp Zn (space group P6_3/mmc), black P (space group Cmce; measured enthalpies usually start from red P or else from white P, which lies higher) and orthorhombic S₈ (space group Fddd).", "Magnetism: no moments survive from a start with parallel spins.", "Band gap (revPBE): 2.33 eV, direct, at Γ."]}, "run_times": {"this_calculation": ["The learned potential PET-MAD, first guess at the structure, which DFT may not use (26 atoms): 10 s on 4 vCPUs (AMD EPYC).", "revPBE single point, 2 runs (26 atoms): 18 s (64 k-points) and 23 s (3×3×3 k-mesh, spin-polarised) on 4 vCPUs (AMD EPYC).", "revPBE relaxation (26 atoms, 3×3×3 k-mesh, 7 steps): 25 s on 4 vCPUs (AMD EPYC).", "revPBE single point with band energies (26 atoms, 3×3×3 k-mesh, bands at 52 k-points): 21 s on 16 vCPUs (AMD EPYC).", "revPBE single point with band energies (26 atoms, 3×3×3 k-mesh, bands at 5 k-points): 12 s on 4 vCPUs (AMD EPYC).", "Together these used 11 vCPU-minutes."]}}